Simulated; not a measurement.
{"formula": "TbFe4Al9Si6", "space_group": "P4_2/nmc", "property": "plasma frequency and Fermi velocity", "method": {"name": "r²SCAN", "program": "Our DFT code and BoltzTraP2 26.3.1", "known_error": "In our tests on 28 metals, its plasma frequencies missed the measured ones by 13% in the median and were mostly too high, most of all in the magnets Fe and FeSn, at 1.7 and 2.6 times the measured."}, "notes": ["BoltzTraP2 interpolated the bands from 354 irreducible k-points. The sums over the Fermi surface are at 300 K, without spin–orbit coupling. The plasma frequency is Drude's, unscreened. All electrons are taken to have one mean free path λ, which isn't calculated. Correlations that make electrons heavier are left out.", "The remaining notes are on the crystal's structure and ground state.", "Tb is calculated as trivalent, with its 4f electrons held in the core, so their moment and levels are left out. Its PAW file is pslibrary's, regenerated with an added f projector that was set by agreement with VASP."], "caution": "Some of these results are doubtful; see the notes after them.", "structure": {"origin_choice": 2, "cell": {"a": 8.598, "c": 15.078}, "sites": [["Tb", "4d", 0.25, 0.25, 0.1641], ["Fe", "8f", 0.0052, 0.9948, 0.25], ["Fe", "8g", 0.25, 0.028, 0.4995], ["Al", "4c", 0.75, 0.25, 0.5245], ["Al", "8g", 0.25, 0.0678, 0.3394], ["Al", "8g", 0.25, 0.5941, 0.6471], ["Al", "16h", 0.0048, 0.547, 0.4192], ["Si", "8g", 0.25, 0.0106, 0.8116], ["Si", "8g", 0.25, 0.1128, 0.9702], ["Si", "8g", 0.25, 0.5928, 0.1943]], "relaxed_in": "r²SCAN", "starting_structure": "a measured one from the Crystallography Open Database"}, "values": {"plasma_frequency_eV": 0.54, "rms_fermi_velocity_1e5_m_per_s": 2.07, "resistivity_times_mean_free_path_1e-16_ohm_m2": 399, "lowest_plasma_frequency_eV": 0.51, "highest_plasma_frequency_eV": 0.59, "resistivity_times_mean_free_path_along_best_axis_1e-16_ohm_m2": 311, "resistivity_times_mean_free_path_along_worst_axis_1e-16_ohm_m2": 464}, "ground_state": {"method": "r²SCAN", "program": "our DFT code", "energy_above_hull_meV_per_atom": 0, "magnetic_order_without_4f_moments": "none"}, "notes_on_the_results": {"notes": ["The plasma frequency is 0.51 eV in the ab plane and 0.59 along c, with a root mean square of 0.54. On their own k-mesh, these sums have 0.036 states per eV and atom at the Fermi level.", "The resistivity times λ is 464 × 10⁻¹⁶ Ω m² in the ab plane and 311 along c, with a harmonic mean of 399.", "In this method it has few carriers, whose number rests on a slight overlap of the bands, so these figures are only rough.", "The remaining notes are on the crystal's structure and ground state.", "The ground state's bands, in r²SCAN, touch or overlap only slightly, and that functional can close a real gap."]}, "run_times": {"this_property": ["Our DFT code, r²SCAN single point with band energies, 9 runs (80 atoms, 75 k-points): from 47 s (bands at 15 k-points) to 9.9 min (bands at 320 k-points) on 16 vCPUs, summing to 41 min.", "BoltzTraP2, band interpolation and Boltzmann transport, 5 runs (80 atoms, 13 bands): from 2 s (30 irreducible k-points) to 4 s (354 irreducible k-points) on 4 vCPUs (AMD EPYC), summing to 15 s.", "Together these used 11 vCPU-hours."]}}